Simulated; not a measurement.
{"formula": "Co2RuInN", "space_group": "P4/mmm", "property": "magnetic ground state among collinear orders", "method": {"name": "r²SCAN", "program": "dft", "known_error": "On metals of V to Ni other than oxides and halides in our tests, it told rightly whether a magnet has a net moment or is an antiferromagnet in 82 of 96, made strong magnets' net moments 14% too large on average, and gave moments to 13 of 22 that have no magnetic order. Its competing phases and elements may have used any of our builds. Put on one zero, their energies agreed within 0.13 meV per atom in nine of ten, but about one magnetic run in fifty ended in another state."}, "notes": ["The moments are spins alone, and a site's is that within a sphere whose radius is about 0.4 of its atom's shortest bond.", "Moments that are too large can reverse the polarisation's sign, as they do in iron.", "In our tests r²SCAN made most magnetic metals' net moments too large, a few by over half. A weak moment can be several times too large, and even a large one may not be real.", "r²SCAN puts the magnetic metals Cr, Fe and Co too low in energy beside many of their compounds, so this crystal's energy above the hull may be too high."], "caution": "Some of these results are doubtful; see the notes after them.", "structure": {"cell": {"a": 3.863, "c": 4.06}, "sites": [["Co", "2e", 0, 0.5, 0.5], ["Ru", "1a", 0, 0, 0], ["In", "1c", 0.5, 0.5, 0], ["N", "1b", 0, 0, 0.5]], "relaxed_in": "r²SCAN", "starting_structure": "a calculated one from the Alexandria database"}, "values": {"magnetic_order": "ferrimagnetic", "kind_of_order_is_decided_in_this_method": false, "net_moment_μB_per_formula_unit": 0.17, "magnetisation_T": 0.033, "site_moments_μB": {"Co": [1.27, -1.19], "Ru": [0.49, 0.06, -0.35], "In": [0.03, -0.03, 0.0], "N": [0.09, -0.04]}, "spin_polarisation_at_fermi_level_percent": -23, "list_of_orders": [{"order": "spins opposed in none of the Co–Co pairs at 2.72 Å, none of the other Co–Co pairs at 3.85 Å, none of the bridged Co–Co pairs at 3.85 Å and all of the Co–Co pairs at 4.08 Å (no moment on Ru)", "energy_meV_per_magnetic_atom": -7.9}, {"order": "the ground state's order (spins opposed in none of the Co–Co pairs at 2.72 Å, none of the other Co–Co pairs at 3.85 Å, none of the bridged Co–Co pairs at 3.85 Å and half of the Co–Co pairs at 4.08 Å)", "energy_meV_per_magnetic_atom": -7.1}, {"order": "parallel spins", "energy_meV_per_magnetic_atom": 0}]}, "ground_state": {"method": "r²SCAN", "program": "dft", "energy_above_hull_meV_per_atom": 116}, "notes_on_the_results": {"notes": ["Another order lies about as low in the rougher runs, and the net moment is small, so the kind of order isn't decided.", "By their coarse meshes of k-points, the list's energies can be several meV off.", "The polarisation is averaged over about 0.1 eV, and is negative since it favours the minority spin.", "Spins are parallel out to 3.86 Å, and opposed in half of the Co–Co pairs at 4.06 Å and in half at 4.89 Å. The pairs that N bridges at over 140° are Co–N–Co at 3.86 Å (180°), all parallel.", "This is the lowest state found from 11 collinear starts. The list's distances and energies, per Co, are from rougher runs with fewer k-points, on the structure relaxed from parallel spins. With the two compared states relaxed and with the full k-points, this state lies 24 meV per Co below parallel spins. The order that is lowest in the list ends 16.1 meV per Co above this one. The list leaves out further states, from +28 up.", "In its magnetic order, a distortion shifts atoms by up to 0.06 Å, which is averaged out in the structure that is given."]}}